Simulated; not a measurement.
{"formula": "Sc10Si3As3", "space_group": "P-62m", "property": "electric field gradients and quadrupole couplings", "method": {"name": "r²SCAN", "program": "dft", "known_error": "In our tests on 74 crystals, 83 quadrupole couplings of various elements lay typically 10% from the measured ones, and within 25% four times in five, though small ones can be far off."}, "notes": ["The gradients are for atoms at rest. Vzz is the tensor's principal value of largest size. A coupling is the size of eQVzz/h, for the isotope's tabulated quadrupole moment Q (Stone, IAEA, INDC(NDS)-0833, 2021). A site's number counts its element's sites in the structure's order."], "caution": "Some of these results are doubtful; see the notes after them.", "values": {"sites": {"Sc1": {"Vzz_1e21_V_per_m2": 4.06, "asymmetry": 0.97, "isotope": "45Sc", "quadrupole_coupling_size_MHz": 21.6, "highest_NQR_line_MHz": 4.16}, "Sc2": {"Vzz_1e21_V_per_m2": -1.71, "asymmetry": 0.48, "isotope": "45Sc", "quadrupole_coupling_size_MHz": 9.11, "highest_NQR_line_MHz": 1.9}, "Sc3": {"Vzz_1e21_V_per_m2": 0.81, "asymmetry": 0.0, "isotope": "45Sc", "quadrupole_coupling_size_MHz": 4.32, "highest_NQR_line_MHz": 0.925}, "Si": {"Vzz_1e21_V_per_m2": 2.8, "asymmetry": 0.14}, "As": {"Vzz_1e21_V_per_m2": 6.61, "asymmetry": 0.17, "Vzz_axis": "along c", "isotope": "75As", "quadrupole_coupling_size_MHz": 49.7, "highest_NQR_line_MHz": 25.0}}}, "structure": {"cell": {"a": 7.894, "c": 5.781}, "sites": [["Sc", "3f", 0.2452, 0, 0], ["Sc", "3g", 0.7549, 0, 0.5], ["Sc", "4h", "1/3", "2/3", 0.2463], ["Si", "3f", 0.6107, 0, 0], ["As", "3g", 0.3895, 0, 0.5]], "relaxed_in": "r²SCAN", "starting_structure": "a calculated one from the Alexandria database"}, "ground_state": {"method": "r²SCAN", "program": "dft", "energy_above_hull_meV_per_atom": 0, "magnetic_order": "none"}, "notes_on_the_results": {"notes": ["By Löwdin's projections, As's p orbital along the axis of Vzz holds 1.32 electrons, and the two across it 1.38 each on average. These counts move charge from anions to cations, so they compare only between sites with like neighbours, and to about 0.03 electron. In our tests an imbalance of under 0.2 electron followed the gradient poorly.", "At Sc1, Sc2, Sc3 and Si, a coarser mesh of k-points may change the gradient by up to a quarter, or by 0.04 × 10²¹ V/m² where it is small.", "Where the asymmetry is near 1, Vzz's sign and axis say little."]}, "run_times": {"this_property": ["r²SCAN single point with electric field gradients, 2 runs (16 atoms): 14 s (441 k-points) and 22 s (704 k-points) on 16 vCPUs (AMD EPYC).", "r²SCAN single point (16 atoms, 441 k-points): 22 s on 16 vCPUs (AMD EPYC).", "Together these used 15 vCPU-minutes."]}}